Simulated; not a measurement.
{"formula": "CaInF5", "space_group": "C2/c", "property": "point defect", "of": {"defect": "interstitial H"}, "method": {"name": "r²SCAN supercell at one k-point, searched from several starting structures in PBEsol, corrected for its size, and set against HSE06's band edges", "program": "VASP 6.6.1, with our DFT code for the band edges and the permittivity, and pydefect 0.10.1 for the correction"}, "notes": ["Charges from +1 to −1 were calculated, in a supercell of 70 atoms whose images lie 10.4 Å apart. There, at one mean-value k-point, away from Γ, VASP relaxed eleven defect structures with PBEsol, and then, with r²SCAN, the best at each charge that the defect held. A relaxation stops, often at its first step in the second functional, once it is predicted to gain under 4 meV more in the first or 8 meV in the second, and that gain is counted. One that runs out of steps may have up to 50 meV left. The size correction (after Kumagai and Oba) uses a static permittivity of 4.7 to 9.2 by axis.", "The remaining notes are on the crystal's structure and ground state.", "The gap of a halide in r²SCAN is typically 25 to 35% too narrow, by our tests."], "caution": "Some of these results are doubtful; see the notes after them.", "structure": {"cell": {"a": 9.325, "b": 6.735, "c": 7.945, "beta": 115.2}, "sites": [["Ca", "4e", 0, 0.4613, 0.25], ["In", "4a", 0, 0, 0], ["F", "4e", 0, 0.1044, 0.25], ["F", "8f", 0.0122, 0.3052, 0.9661], ["F", "8f", 0.2397, 0.025, 0.6255]], "relaxed_in": "r²SCAN", "starting_structure": "a calculated one, made by putting other elements into a structure from the Materials Project or the Crystallography Open Database and relaxing it with the learned potential PET-OMat"}, "values": {"host_band_gap_eV": 7.37, "stable_charges": [1, 0, -1], "transition_levels": [{"charges": "+1/0", "above_valence_band_eV": 5.08, "below_conduction_band_eV": 2.29, "kind": "electron localised at the defect"}, {"charges": "0/-1", "above_valence_band_eV": null, "below_conduction_band_eV": null}], "formation_energy_with_fermi_level_at_valence_band_top_eV": {"+1": -3.65, "0": 1.43, "-1": 7.42}, "formation_energy_with_fermi_level_in_mid_gap_eV": 0.03, "growth_for_these_energies": {"favours_the_defect": "most", "chemical_potentials_from_elements_at_0_K_eV": {"H": -0.71}, "in_equilibrium_with": ["H₂ gas at 1000 K and 1 bar"]}, "unpaired_electrons": {"+1": 0, "0": 1, "-1": 0}, "capture_of_a_carrier": {"charge_before": 0, "captures": "hole", "zero_phonon_line_eV": 5.08, "relaxation_energy_eV": 2.39, "mean_phonon_energy_meV": 52, "huang_rhys_factor": 45.5, "classical_barrier_to_nonradiative_capture_eV": 0.76, "emission_peak_if_radiative_eV": 2.69, "emission_width_at_300_K_eV": 0.95}}, "ground_state": {"method": "r²SCAN", "program": "our DFT code", "energy_above_hull_meV_per_atom": 32, "magnetic_order": "none"}, "notes_on_the_results": {"notes": ["Aligned by the mean electrostatic potential, HSE06's valence-band top lies 1.06 eV below r²SCAN's, and its conduction-band bottom 0.37 eV above r²SCAN's, whose gap is 5.95 eV with the supercell's settings. Unless it is said below, a deep level stays put while those edges move, so its depth changes by that edge's shift.", "At the level (+1/0) the electron is localised on a single In (one with 6 F neighbours). Its energy is taken from the orbital that it fills, in the distorted cell with that orbital empty, since r²SCAN would spread it out, and moves with the conduction-band bottom from r²SCAN to HSE06. The level (0/−1) isn't settled, since if the localised electron comes out too deep, it comes out too near the conduction band. The crossing (+1/−1) doesn't depend on that, and lies 5.54 eV above the valence-band top.", "At a charge of +1, it has 2 F at 1.14 to 1.18 Å, and 2 F atoms have moved 0.8 Å towards it. At a charge of −1, it has 2 In at 1.88 Å, and one F atom has moved 1.0 Å away from it. At a charge of 0 the defect has the localised electron. 59% of its orbital is on one In, with 23% in all on three F nearby. The In's 6 bonds to F, of 2.01 to 2.22 Å, lengthen by between 0.05 and 0.39 Å. The In moves 0.32 Å relative to those neighbours. Another bond of 1.14 Å, between one F and one H, lengthens by 0.19 Å.", "At a charge of 0 the defect can capture a hole from the valence-band top, which frees 5.08 eV. The atoms then move, by 7.0 amu^½ Å in mass-weighted distance, and give 2.39 eV to phonons, so the emission peaks at 2.69 eV. Of that relaxation, 0.58 eV is the correction for the cell's size, mostly for the ions' polarisation beyond it. The motion and its forces are only those within the cell. By the forces that set off that motion, the phonons' mean energy is 52 meV, and so the Huang–Rhys factor is 46. That makes the band 0.83 eV wide at half its height in the cold, and 0.95 eV at 300 K. The two states' parabolas cross 0.76 eV up, which is the classical barrier to capture without light. Any error in HSE06's gap passes into these energies. Stiff modes rule the phonons' mean energy, so the Huang–Rhys factor is a lower bound. The hole is taken from its band's edge, though by this method it first traps itself in this crystal, by 1.83 eV, which would lower the zero-phonon line by as much. In our tests in GaN, this method's emission peaks were 0.15 to 0.9 eV too low.", "By this method an electron also traps itself in the perfect crystal, by 0.93 eV, so no more than the rest of its depth binds it to the defect.", "These numbers aren't settled, and are only for information. Counted from the valence-band top, the runs put the level (0/−1) at 6.00 eV.", "H₂ is taken as no richer than at 1000 K and 1 bar, and all else is at 0 K. Steam and hydrogen's other gaseous compounds are counted only as solids at 0 K, so in a crystal that hydrogen reduces easily the true formation energy is higher. With the Fermi level less than 3.65 eV above the valence-band top its energy is below zero, so it would form until it had pushed the Fermi level back.", "The charge 0 may not be stable, since its electron moves with a band edge that may lie far beyond HSE06's. Only its likeliest places were calculated, so a lower one may have been missed. Only the nearest neighbours are listed, so longer bonds may be left out. HSE06 often makes so wide a gap too narrow, by a few tenths of an eV or, in the widest, by over 2 eV, so levels may lie further from one edge or both than is given, and one just inside the true gap may be missed. The edges' error also passes into the formation energies of charged states, and of those with a shallow or localised carrier.", "Another form of this crystal is 1 meV per atom lower, so this one may be unstable to a distortion that this supercell can't hold."], "on_the_method": {"known_error": "This sort of defect wasn't checked systematically, but donors' levels deeper than 0.1 eV were 0.4 eV from measured ones on average, and anion vacancies' 0.6 eV; formation energies were 0.5 eV off for Schottky and Frenkel pairs, nearly all in halides, and a like calculation of neutral oxygen vacancies was 0.8 eV off."}}, "run_times": {"this_property": ["Our DFT code, r²SCAN single point (14 atoms, 48 k-points): 11 s on 4 vCPUs (Intel Xeon).", "Our DFT code, HSE06 single point with band energies (14 atoms, 30 k-points, bands at 2 k-points): 34 s on 16 vCPUs (AMD EPYC).", "Our DFT code, r²SCAN single point with band energies (14 atoms, 98 k-points, bands at 4 k-points): 17 s on 4 vCPUs (Intel Xeon).", "Our DFT code, r²SCAN DFPT Γ-point phonons, permittivity and Born charges with their ground state (14 atoms, 48 k-points, further k-points of its own for the field's response): 26 s on 16 vCPUs (AMD EPYC).", "pydefect, finite-size charge corrections, 18 runs: 2 to 3 s each on 4 vCPUs (Intel Xeon), summing to 37 s.", "Its runs, timed or not, include those on the perfect crystal, and any on an element, but not those behind its hull of competing phases."]}}